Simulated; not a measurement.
{"formula": "BaRuInGa2", "space_group": "P4/mmm", "property": "Mössbauer parameters", "of": {"nucleus": "99Ru"}, "method": {"name": "r²SCAN", "program": "dft", "known_error": "In our tests its isomer shifts missed 11 measured ones by 0.06 mm/s on average, of a range of 1.9."}, "notes": ["The parameters are for atoms at rest. Velocities are for the γ ray of 89.4 keV. The coupling is eQVzz, for the excited level's tabulated quadrupole moment Q of +231 mb (Stone, IAEA, INDC(NDS)-0833, 2021).", "The isomer shift is against Ru metal, from the density at the nucleus by a straight line that is fitted to the measured shifts of 11 sites. Four of those are complex ions, which we calculated in salts of our own choice. We haven't compared this nucleus's calculated couplings with measured ones.", "Spin–orbit coupling is left out, which can move the gradients at and beside In. In our tests it moved some heavy elements' by next to nothing, and Bi's in Bi₂Se₃ by over half."], "values": {"sites": {"Ru": {"isomer_shift_mm_per_s": -0.33, "quadrupole_coupling_mm_per_s": 0.03, "Vzz_1e21_V_per_m2": 0.41, "asymmetry": 0, "Vzz_axis": "along c (towards a neighbouring In)"}}}, "structure": {"cell": {"a": 4.861, "c": 5.147}, "sites": [["Ba", "1a", 0, 0, 0], ["Ru", "1d", 0.5, 0.5, 0.5], ["In", "1c", 0.5, 0.5, 0], ["Ga", "2e", 0, 0.5, 0.5]], "relaxed_in": "r²SCAN", "starting_structure": "a calculated one from the Alexandria database"}, "ground_state": {"method": "r²SCAN", "program": "dft", "energy_above_hull_meV_per_atom": 65, "magnetic_order": "none"}, "notes_on_the_results": {"notes": ["By Löwdin's projections, Ru's d orbitals hold 7.55 electrons, and dxy + dx²−y² − (dxz + dyz)/2 − dz² is −0.07, with z along the axis of Vzz. These counts move charge from anions to cations, so they compare only between sites with like neighbours, and to about 0.03 electron. A positive imbalance makes Vzz more positive, but uneven p orbitals, which aren't counted, often outweigh it."]}, "run_times": {"this_property": ["r²SCAN single point with electric field gradients, 2 runs (5 atoms): 20 s (1,568 k-points) and 31 s (3,168 k-points) on 4 vCPUs (AMD EPYC).", "r²SCAN single point (5 atoms, 686 k-points): 16 s on 4 vCPUs (AMD EPYC).", "Together these used 4.5 vCPU-minutes."]}}